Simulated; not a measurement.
{"defect": "a vacancy of O", "place": "5.6 Å into the amorphous HfSiO₄ from interface 1, the upper (001) face of Si under HfSiO₄", "stack": "HfSiO₄ on Si(001)", "series": ["the O vacancy in a stack of HfSiO₄ on Si(001), by its depth at interface 1, the upper (001) face of Si under HfSiO₄"], "model": "The clean cell has 234 atoms and is 10.9 × 10.9 Å in the plane. It repeats 17 Å of Si and 16 Å of amorphous HfSiO₄, with no vacuum. The cell is a periodic stack of 17 Å of Si(001), at its own r²SCAN lattice in the plane, and 16 Å of amorphous HfSiO₄, of about 5.5 g/cm³. The channel's two faces have 24 Si–O and 4 Si–H bonds, and 2 Si–Si between their own atoms. The film has just enough oxygen to close every shell. The learned potentials NEP89 and PET-MAD melted the film and cooled it over about 160 ps, with restraints that kept the faces' chosen bonds, the layers and a small dipole, and kept it from crystallising. It was chosen from several such quenches for a clean gap and a weak field in the channel, in r²SCAN. r²SCAN made and undid 24 defects in it, to let it settle, and relaxed its atoms and its period. A real interface has many local structures, and this is only one model.", "method": "Plane-wave PAW DFT in our DFT code, with waves that fade out about a cutoff of 510 eV and end at 561, the one k-point (¼, ¼, ¼) and 0.01 eV of Gaussian smearing. The meta-GGA r²SCAN and the screened hybrid HSE06 each relaxed all the atoms, at a fixed lattice. The learned potential PET-MAD, which knows no charge, relaxed 42 starts near this site and proposed 12 forms. Rough neutral single points, and then the relaxed states' orbitals, suggested which charges could be stable with the Fermi level between about -1.6 and 2.7 eV on HSE06's scale below. No charge past ±4 was tried, nor past ±2 in a cell that differs from the clean one only by an O atom or an added H. r²SCAN relaxed the likeliest forms, and some that were built by rule, with the charge +2, +1 or 0. In each charge that it held, it also relaxed any new form among the lowest two that another learned potential found from those forms and 32 or more distortions. That search had two rounds, whose starts and forms are counted together, repeats included. The second had more and other distortions, and handed up to twice as many forms to r²SCAN. HSE06 relaxed the lowest of them and further starts, with the charge +2, +1 or 0. Each charge's lowest state was then solved again, in every functional, with a free spin and a search for lower electronic states. A charge counts only if it stays at the defect. Its periodic images are removed by this study's own solution of Komsa and Pasquarello's model, with a Gaussian charge and a fitted dipole between layers of calculated permittivity, lined up at the far atoms. As a check, HSE06 relaxed each state again in a cell of twice the area, without that search. A layer's band edges are calculated apart, in the same functional on a k-mesh, and lined up by the potential at its inner atoms. They are the bulk material's, and lack a thin layer's confinement, though a monolayer's are those of the lone sheet. A crystal's have r²SCAN's shift from spin–orbit coupling, which nothing else has, and a glass's lie in the tails of its bands. No energy has vibrations or temperature.", "known_errors": "Against 10 measured levels of dangling bonds at Si and SiC under SiO₂, HSE06 was 0.58 eV off on average (28% of the gap). That failed our check, as it did no better between like cases than predicting no change. On Si its +1/0 levels were on average 0.31 eV too low (28%), and its 0/−1 levels 0.13 eV too high (12%). On SiC those of a C adatom over a second-layer C, which may not be the measured centre, were 2.01 eV too high (62%). Against 46 measured levels of main-group defects in bulk crystals, placed in the middle of such stacks' channels, HSE06 gave a value for 43, and was 0.13 eV off on average (7% of the gap). That missed our marks, but beat predicting no change between like cases. Against 24 measured levels of transition metals placed likewise, HSE06 was 0.18 eV off on average (13% of the gap). That passed our check. Against 9 measured levels in insulators, which are less surely assigned, HSE06 gave a value for 7, and was 0.54 eV off on average (8% of the insulator's calculated gap), mostly too low. That missed our marks, but beat predicting no change between like cases. Against 36 measured valence offsets at insulators, HSE06 was 0.73 eV off on average (36% of their size), mostly too low. That missed our marks, but beat predicting no change between like cases. HSE06's isotropic hyperfine couplings were a median of 22% from 9 measured ones. That missed our marks, but beat predicting no change between like cases. A 4×4 k-mesh moved r²SCAN's formation energies of seven defects by up to 0.03 eV (about 1%) in a stack on Si that is 12 Å wide, and a Si vacancy's by 0.18 eV (about 5%) in one of 11 Å. The search for forms had one round unless the method says two, and it can miss a lower one, above all in a glass. After one round, a harder search put some charge over 0.1 eV lower in r²SCAN in 18 of 70 random defects, by 0.55 eV on average (19% of those formation energies) and up to 1.3. After two, a third round did so in 8 of 50 others, by 0.47 eV on average (23% of those formation energies) and up to 1.0. A state with fewer than two unpaired electrons had our DFT code's light search for lower electronic states, and its standard one lowered none of 180 such states. In 139 defects, VASP's r²SCAN levels on the same structures differed by 0.02 eV on average (0.8% of the first layer's HSE06 gap).", "notes": ["A cell of twice the area moves HSE06's energy of charge +2 by +0.33 eV, so the values aren't converged to better than that.", "No vacancy was annealed. An ionic glass can close up around an ionised one, so charge +2 may reach lower forms, which would raise its levels. In two bulk cells of amorphous IGZO, anneals gained 0.5 to 0.9 eV, though much of that may have been the glass's own ageing.", "The defect may have further levels in its own layer's wider gap, since a charge whose orbital lies in the bands of Si can't be kept on it here.", "At a level outside the gap of Si, one of the two charges would in time give its carrier to those bands. It stays at the defect here, since this thin cell's gap is wider or its own atoms hold it."], "conventions": "Edges, levels and orbitals count from each functional's own valence edge of Si, where that layer comes nearest to the defect. A formation energy has the Fermi level there, and exchanges atoms with O₂ molecules. Atoms keep their numbers in the clean stack. The near atoms' places count from the defect's centre, with z across the layers. Each is at its periodic image nearest that, so a bond may cross the cell's edge. An IAO charge is an atom's charge in our DFT code's intrinsic atomic orbitals. A distortion includes any shift of whole layers against each other, which so small a cell can exaggerate.", "the_site_in_the_clean_stack_in_HSE06": {"atoms": [{"atom": "O221", "bonds_angstrom": ["Si 1.586", "Hf 1.984"], "bond_angles_degrees": [144.2], "iao_charge": -0.85}], "distances_between_its_neighbours_angstrom": [3.4]}, "band_edges_eV": {"HSE06": {"Si": {"valence": 0.0, "conduction": 1.13}, "amorphous HfSiO₄": {"valence": -2.9, "conduction": 3.0}}, "HISS": {"Si": {"valence": 0.0, "conduction": 1.41}, "amorphous HfSiO₄": {"valence": -3.31, "conduction": 3.42}}, "TASK": {"Si": {"valence": 0.0, "conduction": 1.0}, "amorphous HfSiO₄": {"valence": -2.65, "conduction": 3.07}}, "r²SCAN": {"Si": {"valence": 0.0, "conduction": 0.76}, "amorphous HfSiO₄": {"valence": -2.36, "conduction": 2.39}}, "G₀W₀ from HSE06, in the bulk crystal, on HSE06's scale, with no like correction to the defect's levels": {"known_error": "G₀W₀'s edges aren't shown to be better than the hybrids'. It has no vertex terms or vibrations, its gap of Si is 1.41 eV, or 26% over the 1.12 measured at room temperature, and a start from r²SCAN made seven crystals' gaps 6 to 15% narrower.", "Si": {"valence": -0.55, "conduction": 0.86}}}, "lowest held charges as the Fermi level rises through the gap of Si": {"HSE06": ["0"], "HISS": ["+2", "0"], "TASK": ["0"], "r²SCAN": ["0"]}, "charge_transition_levels": [{"charges": "+2/+1", "eV": {"HSE06": 0.02, "HISS": 0.12, "TASK": -0.19, "r²SCAN": -0.39}, "against Si": {"in the gap": ["HSE06", "HISS"], "under the valence edge": ["TASK", "r²SCAN"]}, "in_HSE06": {"both_charges_can_be_the_lowest": false, "mass_weighted_distortion_angstrom_root_u": 19.7, "note": "The two charges differ in their bonds, so the distortion and any relaxation energy include that rebonding, which may have a barrier.", "from the edges of Si, eV": {"over_valence": 0.02, "under_conduction": 1.1}, "from the edges of amorphous HfSiO₄, eV": {"over_valence": 2.93, "under_conduction": 2.97}, "eV in a cell of twice the area": -0.3}}, {"charges": "+2/0", "eV": {"HSE06": -0.14, "HISS": 0.01, "TASK": -0.39, "r²SCAN": -0.43}, "against Si": {"under the valence edge": ["HSE06", "TASK", "r²SCAN"], "in the gap": ["HISS"]}, "in_HSE06": {"both_charges_can_be_the_lowest": true, "mass_weighted_distortion_angstrom_root_u": 22.3, "note": "The two charges differ in their bonds, so the distortion and any relaxation energy include that rebonding, which may have a barrier.", "from the edges of Si, eV": {"over_valence": -0.14, "under_conduction": 1.26}, "from the edges of amorphous HfSiO₄, eV": {"over_valence": 2.77, "under_conduction": 3.13}, "eV in a cell of twice the area": -0.3}}, {"charges": "+1/0", "eV": {"HSE06": -0.3, "HISS": -0.09, "TASK": -0.58, "r²SCAN": -0.46}, "against Si": {"under the valence edge": ["HSE06", "HISS", "TASK", "r²SCAN"]}, "in_HSE06": {"both_charges_can_be_the_lowest": false, "mass_weighted_distortion_angstrom_root_u": 10.0, "note": "The two charges differ in their bonds, so the distortion and any relaxation energy include that rebonding, which may have a barrier.", "from the edges of Si, eV": {"over_valence": -0.3, "under_conduction": 1.42}, "from the edges of amorphous HfSiO₄, eV": {"over_valence": 2.6, "under_conduction": 3.3}, "at the fixed atoms of charge +1": {"vertical_level_eV": 1.47, "relaxation_energy_eV": 1.76}, "eV in a cell of twice the area": -0.3}}], "U = E(q+1) + E(q−1) − 2E(q), in eV, by q": {"+1": {"HSE06": -0.32, "HISS": -0.22, "TASK": -0.4, "r²SCAN": -0.07}}, "charge_states": [{"charge": "+2", "formation_energy_eV": {"HSE06": 5.9, "HISS": 6.01, "r²SCAN": 6.7}, "in_HSE06": {"net_spin_moment_mu_B": 0, "atoms": [{"atom": "Si231", "bonds_angstrom": {"O186": 1.607, "O190": 1.616, "O147": 1.625, "O136": 1.732}, "bond_angles_degrees": [97.7, 97.7, 103.5, 107.1, 126.3, 127.0], "iao_charge": 1.72, "iao_charge_in_the_clean_stack": 1.72}, {"atom": "Hf152", "bonds_angstrom": {"O164": 1.958, "O189": 1.97, "O150": 1.971, "O205": 2.021, "O194": 2.473, "O212": 2.825}, "iao_charge": 1.64, "iao_charge_in_the_clean_stack": 1.67}, {"atom": "O128", "bonds_angstrom": {"Si141": 1.6, "Hf193": 1.93}, "bond_angles_degrees": [169.4], "iao_charge": -0.82, "iao_charge_in_the_clean_stack": -0.87}, {"atom": "Hf222", "bonds_angstrom": {"O167": 1.941, "O187": 1.976, "O186": 2.016, "O151": 2.061, "O158": 2.217, "O136": 2.525}, "iao_charge": 1.62, "iao_charge_in_the_clean_stack": 1.66}, {"atom": "Hf172", "bonds_angstrom": {"O109": 1.961, "O207": 1.979, "O227": 2.033, "O220": 2.179, "O223": 2.334, "O107": 2.373}, "iao_charge": 1.66, "iao_charge_in_the_clean_stack": 1.67}, {"atom": "O190", "bonds_angstrom": {"Si231": 1.616, "Hf198": 1.964}, "bond_angles_degrees": [118.5], "iao_charge": -0.83, "iao_charge_in_the_clean_stack": -0.88}, {"atom": "O186", "bonds_angstrom": {"Si231": 1.607, "Hf222": 2.016}, "bond_angles_degrees": [106.2], "iao_charge": -0.87, "iao_charge_in_the_clean_stack": -0.87}, {"atom": "Hf198", "bonds_angstrom": {"O143": 1.922, "O190": 1.964, "O158": 2.042, "O142": 2.075, "O206": 2.171}, "iao_charge": 1.64, "iao_charge_in_the_clean_stack": 1.66}], "distances_across_the_defect_angstrom": {"Si231–Hf152": 4.75}, "new_bonds_angstrom": {"O107–Hf172": 2.37, "O136–Si231": 1.73, "Hf152–O194": 2.47}, "broken_bonds_angstrom": {"O128–Hf222": 3.15, "Hf172–O190": 3.51, "O186–Hf198": 3.57}, "largest_move_of_a_host_atom_angstrom": {"within 5 Å": 1.44, "beyond": 0.59}, "included_correction_for_periodic_images_eV": 0.13, "near_atoms_angstrom": {"O205": [0.88, 2.23, -0.29], "Hf152": [0.84, 1.65, 1.65], "O150": [1.66, -0.13, 1.89], "O207": [-1.25, 1.4, -1.82], "Si191": [0.25, 1.99, -1.8], "O190": [-2.48, -1.15, -0.26], "O186": [-1.22, -1.63, 1.88], "Si231": [-1.55, -2.27, 0.44], "O147": [-0.46, -2.75, -0.67], "O215": [1.19, 0.89, -2.59], "O165": [2.96, -0.84, -0.44], "O164": [-0.92, 2.12, 2.37], "O133": [1.37, -1.88, -2.5], "Si219": [0.92, -0.5, -3.33], "O220": [-0.71, -0.89, -3.32], "O212": [3.38, 1.71, 0.41], "O226": [2.15, -3.14, -0.38], "Si156": [2.85, -2.01, -1.62], "Hf172": [-2.3, 0.6, -3.3], "O128": [0.53, -3.62, 2.18], "Hf193": [0.67, -4.26, 0.36], "O189": [1.87, 3.2, 2.29], "O194": [1.5, 1.19, 3.98], "O136": [-2.03, -3.84, 0.99], "Hf198": [-4.36, -1.02, 0.29], "Hf222": [-2.29, -2.69, 3.22], "Si141": [0.71, -3.14, 3.69], "O158": [-4.04, -1.88, 2.12], "O206": [4.78, -0.39, 1.43], "O223": [-3.99, -0.97, -2.99], "O109": [-1.33, 1.63, -4.66], "O227": [-3.94, 1.74, -2.97], "O143": [-4.72, -2.45, -0.94], "O142": [5.34, 0.26, -0.83], "O151": [-0.72, -3.22, 4.45], "O167": [-2.9, -1.72, 4.79], "O107": [-2.86, -0.04, -5.51], "O187": [-3.16, -4.46, 3.16]}}, "change of HSE06's formation energy in a cell of twice the area, eV": 0.33, "higher_forms_without_the_electronic_search": {"HSE06": [{"eV_higher": 0.25, "net_spin_moment_mu_B": 0, "new_bonds_angstrom": {"O107–Hf172": 2.44, "Hf152–O194": 2.4, "Hf152–O212": 2.45}, "broken_bonds_angstrom": {"Hf172–O190": 3.0, "O186–Hf198": 3.52}}], "r²SCAN": [{"eV_higher": 0.2, "net_spin_moment_mu_B": 0, "new_bonds_angstrom": {"Hf152–O194": 2.4, "Hf152–O212": 2.46}, "broken_bonds_angstrom": {"Hf172–O190": 2.93, "O186–Hf198": 3.5}}, {"eV_higher": 0.4, "net_spin_moment_mu_B": 0, "new_bonds_angstrom": {"O143–Si231": 1.82, "Hf152–O194": 2.42}}]}}, {"charge": "+1", "formation_energy_eV": {"HSE06": 5.92, "HISS": 6.13, "r²SCAN": 6.3}, "in_HSE06": {"net_spin_moment_mu_B": 1, "atoms": [{"atom": "Si231", "bonds_angstrom": {"O186": 1.632, "O147": 1.641, "O190": 1.653}, "bond_angles_degrees": [96.4, 112.1, 113.7], "iao_charge": 1.3, "iao_charge_in_the_clean_stack": 1.72}, {"atom": "Hf152", "bonds_angstrom": {"O164": 1.966, "O150": 1.966, "O189": 2.014, "O205": 2.086, "O194": 2.458, "O212": 2.591}, "iao_charge": 1.62, "iao_charge_in_the_clean_stack": 1.67}], "distances_across_the_defect_angstrom": {"Si231–Hf152": 3.84}, "new_bonds_angstrom": {"Hf152–O194": 2.46, "Hf152–O212": 2.59}, "largest_move_of_a_host_atom_angstrom": {"within 5 Å": 0.46, "beyond": 0.15}, "hirshfeld_spins": {"Si231": 0.57}, "hyperfine_couplings_MHz": [{"atom": "Si231", "isotope": "Si-29", "isotropic": -837.8, "principal_values": [-941.5, -786.2, -785.8]}, {"atom": "O147", "isotope": "O-17", "isotropic": -51.5, "principal_values": [-76.9, -39.1, -38.5]}, {"atom": "O186", "isotope": "O-17", "isotropic": -46.0, "principal_values": [-71.6, -33.6, -32.9]}, {"atom": "O190", "isotope": "O-17", "isotropic": -35.0, "principal_values": [-56.5, -24.5, -23.9]}], "localised_orbitals": [{"eV": -1.63, "spin": "up", "filling": 1.0, "share_on_the_near_atoms": 0.9, "largest_shares": {"Si231": 0.5, "O147": 0.1, "O186": 0.09}}, {"eV": 1.29, "spin": "down", "filling": 0.0, "share_on_the_near_atoms": 0.9, "largest_shares": {"Si231": 0.46, "Hf152": 0.09, "O186": 0.07}}], "included_correction_for_periodic_images_eV": 0.03, "near_atoms_angstrom": {"Si231": [-1.17, -1.06, -0.22], "Hf152": [1.01, 1.52, 1.6], "O150": [1.65, -0.3, 1.98], "O186": [-1.93, -1.27, 1.2], "O205": [1.01, 2.39, -0.29], "O190": [-2.45, -0.4, -1.03], "O147": [-0.64, -2.48, -0.86], "O207": [-1.14, 1.72, -1.78], "Si191": [0.38, 2.2, -1.81], "O215": [1.25, 1.05, -2.61], "O164": [-0.76, 1.85, 2.39], "O165": [3.06, -0.78, -0.3], "O133": [1.37, -1.73, -2.48], "O220": [-0.68, -0.72, -3.3], "Si219": [0.94, -0.36, -3.32], "O226": [1.92, -2.99, -0.34], "Si156": [2.8, -1.88, -1.52], "O212": [3.38, 1.71, 0.58], "O189": [1.85, 3.21, 2.3], "O194": [1.65, 1.18, 3.95]}}, "change of HSE06's formation energy in a cell of twice the area, eV": 0.01}, {"charge": "0", "formation_energy_eV": {"HSE06": 5.62, "HISS": 6.04, "r²SCAN": 5.84}, "in_HSE06": {"net_spin_moment_mu_B": 0, "atoms": [{"atom": "Si231", "bonds_angstrom": {"O186": 1.675, "O190": 1.712, "O147": 1.733, "Hf152": 2.994}, "bond_angles_degrees": [92.3, 98.6, 102.7, 102.7, 117.3, 133.4], "iao_charge": 0.97, "iao_charge_in_the_clean_stack": 1.72}, {"atom": "Hf152", "bonds_angstrom": {"O150": 1.923, "O164": 1.949, "O205": 2.076, "O189": 2.186, "Si231": 2.994}, "iao_charge": 1.57, "iao_charge_in_the_clean_stack": 1.67}], "distances_across_the_defect_angstrom": {"Si231–Hf152": 2.99}, "new_bonds_angstrom": {"Hf152–Si231": 2.99}, "largest_move_of_a_host_atom_angstrom": {"within 5 Å": 0.33, "beyond": 0.11}, "localised_orbitals": [{"eV": -1.58, "spin": "both", "filling": 1.0, "share_on_the_near_atoms": 0.84, "largest_shares": {"Si231": 0.42, "Hf152": 0.13, "O186": 0.09, "O147": 0.07}}], "included_correction_for_periodic_images_eV": -0.01, "near_atoms_angstrom": {"Si231": [-1.0, -0.81, -0.05], "Hf152": [0.6, 1.34, 1.27], "O147": [-0.6, -2.34, -0.76], "O190": [-2.37, -0.33, -0.96], "O186": [-1.95, -1.26, 1.26], "O150": [1.66, -0.06, 2.06], "O205": [1.1, 2.42, -0.43], "O207": [-1.07, 1.81, -1.82], "Si191": [0.45, 2.27, -1.95], "O164": [-0.92, 1.79, 2.39], "O165": [3.12, -0.75, -0.26], "O215": [1.29, 1.12, -2.75], "O133": [1.41, -1.65, -2.43], "O220": [-0.64, -0.7, -3.31], "Si219": [0.99, -0.34, -3.35], "O226": [1.94, -2.98, -0.31], "Si156": [2.84, -1.86, -1.47], "O189": [1.72, 2.97, 2.2]}}, "change of HSE06's formation energy in a cell of twice the area, eV": 0.01}], "agreement_of_the_functionals": {"formation_energies_of_one_sign": "3 of 3"}, "run_times": ["r²SCAN relaxation in our DFT code (234 atoms): 97 s on 16 vCPUs (AMD EPYC).", "search of the defect's forms with the learned potential PET-MAD, 2 runs (233 atoms): 351 s each on 16 vCPUs (AMD EPYC).", "r²SCAN single point with a search for lower states in our DFT code (234 atoms): 191 s on 16 vCPUs (AMD EPYC).", "r²SCAN rough single points on the proposed forms in our DFT code, 4 runs (233 atoms): 25 to 205 s each on 16 vCPUs (AMD EPYC, AMD EPYC 9755, Intel Xeon, Intel Xeon 6975P-C).", "r²SCAN relaxation in our DFT code, 15 runs (233 to 234 atoms): 12 to 31 s each on one H100.", "relaxations with a learned potential, and not DFT, 6 runs (233 atoms): 5 to 18 s each on one shared H100.", "r²SCAN single point with a search for lower states in our DFT code, 3 runs (233 atoms): 15 to 21 s each on one H100.", "HSE06 relaxation in our DFT code (234 atoms): 419 s on 16 vCPUs (AMD EPYC).", "HSE06 single point with a search for lower states in our DFT code (234 atoms): 46 s on one H200.", "HSE06 relaxation in our DFT code, 7 runs (233 to 467 atoms): 18 to 91 s each on one H100.", "HSE06 single point with a search for lower states in our DFT code, 4 runs (233 atoms): 48 to 137 s each on one H100.", "HISS single point with a search for lower states in our DFT code, 4 runs (233 to 234 atoms): 66 to 94 s each on one H100.", "TASK single point with a search for lower states in our DFT code, 3 runs (233 atoms): 15 to 24 s each on one H100.", "TASK single point with a search for lower states in our DFT code (234 atoms): 209 s on 16 vCPUs (AMD EPYC).", "HSE06 relaxation in our DFT code (468 atoms): 43 s on one H200."]}